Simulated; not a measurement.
{"material": "amorphous Fe₇₃B₁₄Sc₁₃", "nominal_atomic_percent": {"B": 14.0, "Fe": 73.0, "Sc": 13.0}, "how_its_cells_were_made": "The learned potential PET-OMat-S 1.0 cooled 4 melts of about 100 atoms (starting temperature 2700 to 2800 K) at 74 to 78 K/ps, with its pressure corrected to DFT's, to 45% of their starting temperature, and then to 300 K in a few ps. VASP, in r²SCAN at one k-point, with collinear spin from a ferromagnetic start, then relaxed each glass's atoms and volume at 0 K. So fast a quench leaves more disorder than a real glass has, and the composition may really crystallise or unmix.", "cell": "Number 2 of 4. One cell's values scatter about the glass's.", "atoms_in_the_cell": {"B": 15, "Fe": 75, "Sc": 13}, "structure": {"method": "A learned potential's quench, relaxed in r²SCAN by VASP.", "cubic_cell_side_angstrom": 10.802, "positions_angstrom": {"B": [[6.07, 4.17, 10.42], [6.39, 9.27, 0.58], [3.99, 5.72, 7.04], [0.99, 6.37, 0.91], [4.43, 4.59, 10.16], [3.34, 8.31, 10.49], [9.24, 7.3, 7.22], [1.09, 1.92, 6.74], [8.26, 6.55, 10.64], [6.05, 7.78, 8.58], [9.01, 3.38, 0.34], [1.37, 1.68, 3.45], [6.11, 6.19, 4.97], [5.02, 8.77, 7.45], [0.57, 0.62, 10.73]], "Fe": [[7.72, 7.49, 1.6], [3.94, 7.28, 8.72], [9.92, 2.29, 7.03], [6.19, 2.46, 2.7], [6.61, 1.78, 5.09], [4.68, 1.83, 6.37], [1.75, 6.46, 4.78], [4.72, 0.68, 8.78], [0.39, 0.89, 8.74], [3.84, 10.16, 6.16], [1.37, 7.68, 9.95], [2.53, 1.08, 5.01], [5.69, 6.79, 6.8], [10.44, 8.94, 7.84], [9.38, 1.12, 0.26], [6.93, 0.37, 10.07], [6.07, 10.69, 6.93], [10.7, 10.15, 1.66], [6.51, 4.59, 3.8], [2.83, 5.2, 8.69], [0.3, 0.09, 6.44], [1.51, 9.08, 5.62], [10.5, 9.58, 10.12], [9.13, 2.52, 9.21], [5.6, 5.23, 8.52], [7.77, 8.5, 9.87], [2.51, 1.42, 9.93], [0.25, 6.0, 2.86], [3.42, 7.68, 6.34], [8.72, 5.84, 3.31], [4.05, 3.15, 8.4], [7.95, 6.05, 6.09], [7.97, 4.68, 9.89], [2.66, 6.16, 2.57], [3.0, 6.11, 0.13], [0.21, 2.34, 4.97], [6.42, 9.21, 2.75], [1.92, 8.21, 1.41], [7.51, 7.6, 4.39], [5.72, 6.74, 2.93], [0.06, 0.06, 4.02], [10.78, 4.74, 4.94], [0.2, 2.97, 10.55], [5.16, 9.26, 9.7], [5.51, 8.58, 5.27], [1.25, 3.24, 8.42], [2.23, 10.2, 0.29], [2.71, 3.58, 10.57], [7.39, 4.85, 1.48], [5.08, 0.25, 4.02], [7.67, 6.52, 8.48], [9.78, 5.33, 0.72], [10.05, 6.97, 5.16], [9.83, 7.08, 9.34], [7.2, 2.56, 0.46], [2.08, 10.43, 2.83], [9.08, 8.86, 3.18], [8.93, 0.89, 5.43], [8.37, 9.8, 0.91], [4.92, 2.3, 10.57], [0.76, 5.27, 9.89], [5.81, 0.42, 1.32], [5.5, 4.29, 6.19], [9.48, 9.19, 5.62], [4.11, 5.71, 4.68], [1.99, 3.75, 3.58], [2.71, 1.24, 7.52], [1.03, 1.69, 1.53], [0.62, 8.38, 3.49], [4.44, 2.99, 4.28], [7.41, 8.58, 7.12], [7.28, 10.08, 4.95], [4.28, 9.39, 1.28], [1.41, 4.38, 1.41], [10.09, 7.75, 1.0]], "Sc": [[3.51, 1.63, 2.02], [5.68, 6.76, 0.04], [8.65, 0.02, 8.06], [9.71, 4.78, 7.79], [6.8, 2.67, 8.12], [2.54, 3.87, 6.13], [9.94, 3.3, 2.58], [8.17, 0.72, 2.85], [8.39, 3.59, 5.23], [4.58, 4.4, 1.81], [1.11, 6.8, 7.37], [3.51, 8.46, 3.74], [2.41, 9.57, 8.38]]}}, "density": {"method": "The volume that VASP's r²SCAN gave after the learned potential's quench.", "known_error": "Against 31 measured amorphous metals it was 3% high on average, and its root-mean-square error in a change was 9%.", "g_per_cm3": 6.5}}